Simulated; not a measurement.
{"formula": "SrMgSn(PO4)2", "space_group": "P-1", "property": "band gap", "method": {"name": "HSE06, without phonons or spin–orbit coupling, but for the values that name the coupling", "program": "dft", "known_error": "In our tests on crystals other than halides to which it gave 4 to 6 eV, HSE06 missed 14 measured band gaps by 0.4 eV on average, nearly always too narrow, and 28 edges of absorption by as much, either way."}, "notes": ["The change that spin–orbit coupling makes to the gap is from HSE06 made self-consistent with it.", "Coordinates of k are in the reciprocal axes of the conventional cell."], "caution": "The crystal's structure or ground state is in some doubt; see the notes after the results.", "structure": {"cell": {"a": 5.392, "b": 8.338, "c": 10.251, "alpha": 119.42, "beta": 107.34, "gamma": 87.21}, "sites": [["Sr", "2i", 0.107, 0.2461, 0.5052], ["Mg", "2i", 0.3831, 0.19, 0.8863], ["Sn", "2i", -0.0181, 0.716, 0.878], ["P", "2i", 0.1814, 0.7302, 0.246], ["P", "2i", 0.4484, 0.754, 0.7361], ["O", "2i", 0.0513, 0.2975, 0.8994], ["O", "2i", 0.1625, 0.9044, 0.3923], ["O", "2i", 0.1404, 0.567, 0.2745], ["O", "2i", 0.312, 0.2564, 0.3198], ["O", "2i", 0.3124, 0.9256, 0.7532], ["O", "2i", 0.2394, 0.5892, 0.6327], ["O", "2i", 0.4424, 0.7242, 0.2132], ["O", "2i", 0.5859, 0.7683, 0.9012]], "relaxed_in": "r²SCAN", "starting_structure": "a calculated one from the Materials Project"}, "values": {"band_gap_eV": 4.63, "gap_type": "direct", "valence_top_at": "zone-boundary point k = (0.5, 0.5, −0.5)", "conduction_bottom_at": "zone-boundary point k = (0.5, 0.5, −0.5)", "least_direct_gap_eV": 4.63, "band_gap_with_spin_orbit_eV": 4.61, "least_direct_gap_with_spin_orbit_eV": 4.61}, "ground_state": {"method": "r²SCAN", "program": "dft", "energy_above_hull_meV_per_atom": 46, "band_gap_eV": 3.97, "band_gap_with_spin_orbit_eV": 3.95, "magnetic_order": "none"}, "notes_on_the_results": {"notes": ["The valence bands are as high at the zone-boundary point k = (0.5, 0, −0.5), to within 0.01 eV.", "The remaining notes are on the crystal's structure and ground state.", "The crystal's relaxation moved far from the starting structure."]}, "run_times": {"this_property": ["HSE06 single point with band energies, 2 runs (26 atoms): 23 s (12 k-points, bands at 2 k-points) and 34 s (16 k-points, bands at 4 k-points) on 16 vCPUs (Intel Xeon).", "HSE06+SOC single point with band energies (26 atoms, 12 k-points, bands at 2 k-points): 64 s on 32 vCPUs (Intel Xeon).", "Together these used 49 vCPU-minutes."]}}